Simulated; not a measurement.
{"formula": "SnNb2O6", "space_group": "C2/c", "property": "point defect", "of": {"defect": "interstitial Sn"}, "method": {"name": "r²SCAN supercell at one k-point, searched from several starting structures in PBEsol, relaxed in VASP, given its energies by single points in our DFT code, corrected for its size, and set against HSE06's band edges", "program": "VASP 6.6.1 for the supercells' structures, with our DFT code for their energies, our DFT code for the band edges and the permittivity, and pydefect 0.10.1 for the correction", "known_error": "This sort of defect wasn't checked systematically, but donors' levels deeper than 0.1 eV were 0.4 eV from measured ones on average, and anion vacancies' 0.6 eV; formation energies were 0.5 eV off for Schottky and Frenkel pairs, nearly all in halides, and a like calculation of neutral oxygen vacancies was 0.8 eV off. All those tests but the oxygen vacancies' had VASP's energies for the supercells, and not our DFT code's. The cells weren't relaxed again in our DFT code, which would usually change the energies only slightly. A capture's relaxation and emission peak are more sensitive to that."}, "notes": ["Charges from +4 to 0 were calculated, in a supercell of 72 atoms whose images lie 10.4 Å apart. There, at one mean-value k-point, away from Γ, VASP relaxed 18 defect structures with PBEsol, and then, with r²SCAN, the best at each charge that the defect held. A relaxation stops, often at its first step in the second functional, once it is predicted to gain under 4 meV more in the first or 8 meV in the second, and that gain is counted. One that runs out of steps may have up to 50 meV left. The size correction (after Kumagai and Oba) uses a static permittivity of 20 to over 200 by axis.", "Each charge's spin was chosen in PBEsol, at a k-point that splits degenerate levels, so a higher one may be the true one. Only its likeliest places were calculated, so a lower one may have been missed. Only the nearest neighbours are listed, so longer bonds may be left out. In such a compound of Nb, HSE06's gap may be too wide as well as too narrow, and the levels' depths err with it. The edges' error also passes into the formation energies of charged states, and of those with a shallow or localised carrier.", "The remaining notes are on the crystal's structure and ground state.", "The gap in r²SCAN is typically 20 to 30% too narrow, by our tests."], "caution": "Some of these results are doubtful; see the notes after them.", "values": {"host_band_gap_eV": 2.5, "stable_charges": [4, 2, 1], "further_charges_may_be_stable": true, "transition_levels": [{"charges": "+4/+2", "above_valence_band_eV": 1.49, "below_conduction_band_eV": 1.01}, {"charges": "+2/+1", "above_valence_band_eV": null, "below_conduction_band_eV": null}], "formation_energy_with_fermi_level_at_valence_band_top_eV": {"+4": -3.81, "+3": -2.26, "+2": -0.83, "+1": null}, "formation_energy_with_fermi_level_in_mid_gap_eV": 1.2, "growth_for_these_energies": {"favours_the_defect": "most", "chemical_potentials_from_elements_at_0_K_eV": {"Sn": 0.0}, "in_equilibrium_with": ["elemental Sn"]}, "opposite_growth": {"chemical_potentials_from_elements_at_0_K_eV": {"Sn": -0.51}, "in_equilibrium_with": ["solid Nb₂O₅ from the Materials Project", "solid SnO₂ from the Materials Project"], "adds_to_formation_energy_eV": 0.51}, "capture_of_a_carrier": {"charge_before": 2, "captures": "hole", "zero_phonon_line_eV": 1.43, "relaxation_energy_eV": 0.45, "mean_phonon_energy_meV": 54, "huang_rhys_factor": null, "classical_barrier_to_nonradiative_capture_eV": null, "emission_peak_if_radiative_eV": 0.98, "emission_width_at_300_K_eV": 0.42}}, "structure": {"cell": {"a": 17.168, "b": 4.892, "c": 5.586, "beta": 91.4}, "sites": [["Sn", "4e", 0, 0.2273, 0.25], ["Nb", "8f", 0.1699, 0.2407, 0.6749], ["O", "8f", 0.0729, 0.0804, 0.5931], ["O", "8f", 0.1435, 0.4605, 0.9267], ["O", "8f", 0.2192, 0.0607, 0.3508]], "relaxed_in": "r²SCAN", "starting_structure": "a measured one from the Crystallography Open Database"}, "ground_state": {"method": "r²SCAN", "program": "our DFT code", "energy_above_hull_meV_per_atom": 0, "magnetic_order": "none"}, "notes_on_the_results": {"notes": ["Aligned by the mean electrostatic potential, HSE06's valence-band top lies 0.28 eV below r²SCAN's, and its conduction-band bottom 0.34 eV above r²SCAN's, whose gap is 1.89 eV with the supercell's settings. These values leave out spin–orbit coupling, which hardly changes the ground state's gap. Unless it is said below, a deep level stays put while those edges move, so its depth changes by that edge's shift.", "The formation energies and levels are from single points in our DFT code with r²SCAN, at the same k-point, on the structures that VASP relaxed: the perfect cell's and the defect's at charges of +4, +3 and +2, and also as the trapped electron distorts it. The elements' energies are our DFT code's too, as the chemical potentials are. The structures, the spins, the orbitals that decide which states count, the band masses and the relaxation that follows a capture are VASP's. So are r²SCAN's own gap and band edges above, and the energy by which the perfect crystal traps a carrier, which therefore compares only roughly with the energies here.", "The level (+4/+2) takes more than one electron at once, but there the charge +3 lies 0.06 eV higher, so near that a negative U isn't shown. The level (+2/+1) isn't settled: at a charge of +1, its electron might trap itself in so polar a crystal, and no distortion that would trap it was calculated. It isn't known whether the defect can turn negative.", "At a charge of +2, it has 4 O at 2.12 to 2.59 Å, and one Sn atom has moved 1.5 Å away from it. At a charge of +4, it has 4 O at 2.07 to 2.20 Å, and one Sn atom has moved 1.2 Å away from it.", "At a charge of +2 the defect can capture a hole from the valence-band top, which frees 1.43 eV. The atoms then move, by 1.8 amu^½ Å in mass-weighted distance, and give 0.45 eV to phonons, so the emission peaks at 0.98 eV. Of that relaxation, 0.27 eV is the correction for the cell's size, mostly for the ions' polarisation beyond it. The motion and its forces are only those within the cell. By the forces that set off that motion, the phonons' mean energy is 54 meV. That makes the band 0.37 eV wide at half its height in the cold, and 0.42 eV at 300 K. The classical barrier to capture and the Huang–Rhys factor are too sensitive to the small forces that were left on the initial structure to be given. Any error in HSE06's gap passes into these energies. This capture is at the level (+3/+2), 1.43 eV above the valence-band top and 1.07 eV below the conduction-band bottom. That isn't among the levels above, since the state at a charge of +3 misses being stable by 0.06 eV where it comes nearest. In that state, with one unpaired electron and 61% of the atoms' spin on four Sn and two Nb, it has 3 O at 2.09 to 2.22 Å, and one Sn atom has moved 1.5 Å away from it. Stiff modes rule the phonons' mean energy, so a Huang–Rhys factor made from it would be a lower bound. The hole is taken from its band's edge, though by this method it first traps itself in this crystal, by perhaps 0.26 eV, which would lower the zero-phonon line by as much. In our tests in GaN, this method's emission peaks were 0.15 to 0.9 eV too low.", "These further numbers aren't settled. With a calculated band mass of 1.6 free-electron masses, a hydrogen-like model would bind the electron at a charge of +1 by roughly 0.024 eV.", "Whether a charge more negative than +1 is stable isn't known, since that turns on an energy that this method can't give.", "These numbers aren't settled, and are only for information. With the Fermi level at the valence-band top, the formation energy came out at 1.65 eV or less at a charge of +1 and 4.15 eV or less at 0. A bound isn't a run's energy, but that of the next charge with a weakly bound carrier added.", "O₂ is taken as no richer than at 1000 K and 1 bar, and all else is at 0 K. With the Fermi level less than 0.95 eV above the valence-band top its energy is below zero, so it would form until it had pushed the Fermi level back."]}, "run_times": {"this_property": ["Our DFT code, r²SCAN single point, 6 runs: from 10 s (18 atoms, 36 k-points) to 2.9 min (73 atoms, 1 k-point, spin-polarised, charged cell) on 4 vCPUs (Intel Xeon), summing to 7.3 min.", "Our DFT code, HSE06 single point with band energies (18 atoms, 36 k-points, bands at 3 k-points): 58 s on 16 vCPUs (AMD EPYC).", "Our DFT code, r²SCAN single point with band energies, 2 runs (18 atoms, 100 k-points): 18 s (bands at 4 k-points) and 35 s (bands at 14 k-points) on 4 vCPUs.", "Our DFT code, r²SCAN DFPT Γ-point phonons, permittivity and Born charges with their ground state (18 atoms, 72 k-points, 72-point k-mesh for the density and further k-points of its own for the field's response): 53 s on 16 vCPUs (Intel Xeon).", "Our DFT code, r²SCAN DFPT Γ-point phonons with their ground state (18 atoms, 270 k-points): 3.0 min on 16 vCPUs (Intel Xeon).", "pydefect, finite-size charge corrections, 25 runs: 2 to 4 s each on 4 vCPUs, summing to 63 s.", "Its runs, timed or not, include those on the perfect crystal, and any on an element, but not those behind its hull of competing phases."]}}